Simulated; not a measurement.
{"formula": "BiTeO4F", "space_group": "C2/m", "property": "lattice thermal conductivity", "of": {"temperature_K": 300}, "method": {"name": "harmonic phonons by finite displacements in r²SCAN", "program": "Our DFT code for the forces and phonopy 4.13 for the interpolation, with our own scripts for the force constants and sums", "known_error": "In our tests of r²SCAN, 11 of 136 crystals with a measured structure had an imaginary mode, and in 7 crystals whose lowest mode was at 20i to 73i cm⁻¹, VASP's lay within 9 cm⁻¹ of it."}, "notes": ["Wavevectors q are in the reciprocal axes of the conventional cell.", "The vibrations are calculated without spin–orbit coupling, which can shift them with such heavy atoms.", "The remaining notes are on the crystal's structure and ground state.", "With spin–orbit coupling a gap in r²SCAN is usually too narrow, so it needn't be nearer the real one than the gap without."], "values": {"conductivity_W_per_m_K": null}, "structure": {"cell": {"a": 9.622, "b": 7.41, "c": 7.114, "beta": 106.3}, "sites": [["Bi", "4i", 0.2, 0, 0.1308], ["Te", "4i", 0.3516, 0, 0.7062], ["O", "4i", 0.2223, 0, 0.4648], ["O", "4i", 0.4599, 0, 0.2865], ["O", "8j", 0.1889, 0.3136, 0.1485], ["F", "4i", 0.0209, 0, 0.8316]], "relaxed_in": "r²SCAN", "starting_structure": "a calculated one from the Alexandria database"}, "ground_state": {"method": "r²SCAN", "program": "our DFT code", "energy_above_hull_meV_per_atom": 138, "magnetic_order": "none"}, "notes_on_the_results": {"notes": ["No conductivity was calculated, since the Boltzmann equation needs every phonon to be real.", "There are imaginary modes at 2 of the 7 wavevectors that were calculated. The lowest calculated mode is 15i cm⁻¹ at q = (1/2, 0, −1/4). It has 41% of its kinetic energy on Te, 41% on O and 17% on Bi, and moves the atoms mostly along b. O moves furthest. So the crystal would probably distort at 0 K, unless zero-point motion prevents it. Heat can make such a structure stable, which harmonic phonons can't show. The interpolation between the waves goes down to 26i cm⁻¹, which may be its own error.", "The remaining notes are on the crystal's structure and ground state.", "Without spin–orbit coupling, a wide gap in r²SCAN of an oxide of Bi is typically within about 10% of the measured edge of absorption."]}, "run_times": {"this_property": ["Our DFT code, r²SCAN single point, 28 runs (14 atoms): from 18 s to 38 s (both of those: 72 k-points) on 4 vCPUs (Intel Xeon), summing to 14 min.", "Our DFT code, r²SCAN single point, 94 runs: from 8 s (28 atoms, 36 k-points) to 2.3 min (56 atoms, 25 k-points) on 16 vCPUs, summing to 46 min.", "Our DFT code, r²SCAN DFPT permittivity and Born charges with their ground state (14 atoms, 75 k-points, further k-points of its own for the field's response): 15 s on 16 vCPUs (AMD EPYC).", "phonopy, phonon spectrum and thermal properties from given force constants (14 atoms): 8 s on 4 vCPUs (Intel Xeon).", "phonopy, phonon density of states from given force constants (14 atoms): 3 s on 4 vCPUs (Intel Xeon).", "Together these used 13 vCPU-hours."]}}